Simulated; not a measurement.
{"formula": "TaRuSi", "space_group": "Pnma", "property": "Mössbauer parameters", "of": {"nucleus": "99Ru"}, "method": {"name": "r²SCAN", "program": "dft", "known_error": "In our tests its isomer shifts missed 11 measured ones by 0.06 mm/s on average, of a range of 1.9."}, "notes": ["The parameters are for atoms at rest. Velocities are for the γ ray of 89.4 keV. The coupling is eQVzz, for the excited level's tabulated quadrupole moment Q of +231 mb (Stone, IAEA, INDC(NDS)-0833, 2021).", "The isomer shift is against Ru metal, from the density at the nucleus by a straight line that is fitted to the measured shifts of 11 sites. Four of those are complex ions, which we calculated in salts of our own choice. We haven't compared this nucleus's calculated couplings with measured ones.", "Spin–orbit coupling is left out, which can move the gradients at and beside Ta. In our tests it moved some heavy elements' by next to nothing, and Bi's in Bi₂Se₃ by over half."], "caution": "The crystal's structure or ground state is in some doubt; see the notes after the results.", "structure": {"cell": {"a": 6.296, "b": 3.842, "c": 7.241}, "sites": [["Ta", "4c", 0.0201, 0.25, 0.1825], ["Ru", "4c", 0.1526, 0.25, 0.5629], ["Si", "4c", 0.2743, 0.25, 0.8781]], "relaxed_in": "r²SCAN", "starting_structure": "a calculated one from the Open Quantum Materials Database"}, "values": {"sites": {"Ru": {"isomer_shift_mm_per_s": -0.17, "quadrupole_coupling_mm_per_s": 0.12, "Vzz_1e21_V_per_m2": 1.59, "asymmetry": 0.28, "Vzz_axis": "towards a neighbouring Si"}}}, "ground_state": {"method": "r²SCAN", "program": "dft", "energy_above_hull_meV_per_atom": 0, "magnetic_order": "none"}, "notes_on_the_results": {"notes": ["By Löwdin's projections, Ru's d orbitals hold 7.45 electrons, and dxy + dx²−y² − (dxz + dyz)/2 − dz² is +0.07, with z along the axis of Vzz. These counts move charge from anions to cations, so they compare only between sites with like neighbours, and to about 0.03 electron. A positive imbalance makes Vzz more positive, but uneven p orbitals, which aren't counted, often outweigh it.", "The remaining notes are on the crystal's structure and ground state.", "Learned potentials relaxed some other structures of this formula and put them higher, and DFT didn't calculate them, so one may still be lower."]}, "run_times": {"this_property": ["r²SCAN single point with electric field gradients, 2 runs (12 atoms): 8 s (540 k-points) and 13 s (1,092 k-points) on 16 vCPUs (AMD EPYC).", "r²SCAN single point (12 atoms, 540 k-points): 12 s on 16 vCPUs (AMD EPYC).", "Together these used 8.8 vCPU-minutes."]}}